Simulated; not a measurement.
{"stack_from_the_bottom_up": "Cu(111) | Ru(0001), with about 25% of the two first planes' atoms exchanged", "subject": "The electrical resistance and the adhesion of a join of two conductors whose first planes are mixed, as at the floor of a via in a chip's wiring.", "series": ["Joins of Cu(111) and Ru(0001) (what changes is the share of the two first planes' atoms that have changed places)"], "method": {"structure": "Plane-wave PAW r²SCAN in our DFT code, at 0 K, with a smooth cutoff centred on 450 eV and no spin–orbit coupling. The slab has 125 atoms and 74 Å², with vacuum beyond it and a dipole correction. Its crystals share one plane lattice, at which each bulk was relaxed along the normal. Each lead's outer planes keep that bulk's spacing, and the upper ones move as one block. The rest was relaxed with 12 k-points in the plane and 0.2 eV of Gaussian smearing, without spin.", "search": "The learned potentials PET-MAD-XS and PET-MAD proposed forms, in 360 relaxations and short anneals. Those varied each crystal's translation and twin, and the number of each lead's atoms at its face (by whole formula units), which come from or go to its bulk. 2 of 2 independent searches ended within 0.01 J/m² of PET-MAD's lowest. r²SCAN relaxed 5 forms, and in the lowest 3 pairs of atoms were exchanged at random between the two first planes, of 13 and 12 atoms. That was done three times, and the lowest after relaxation is given. The mixing is imposed, and needn't be stable. The faces, their orientation and the repeat were chosen.", "resistance": "Landauer transmission at zero bias between two semi-infinite perfect crystals, from plane-wave PAW DFT in our DFT code, in r²SCAN, PBEsol and LAK (the meta-GGA of Lebeda, Aschebrock and Kümmel), all on one structure. The junction's potential comes from a slab of 262 atoms, with about 15 Å or more of each crystal, k-points that span 38 Å or more, a Gaussian smearing of 0.1 eV and no search for lower electronic states. Each crystal's potential comes from a bulk run of its own. The plane waves fade out smoothly around 450 eV in r²SCAN, 360 eV in PBEsol and 570 eV in LAK. The conductance per area, G, is averaged over the electrons' energies at 300 K, with the atoms at rest, and is summed over 74 inequivalent k-points in r²SCAN, on a fixed mesh of 12×12. With G₁ and G₂ the perfect crystals' ballistic conductances, the specific resistance is 1/G − (1/G₁ + 1/G₂)/2, a formula that takes the arriving electrons' directions to be randomised. 1 fΩ m² is 10⁻¹⁵ Ω m².", "adhesion": "The work of adhesion parts two materials. A bare lead is left with a perfect, pure face, for which any atoms come from or go to its bulk. So it includes the energy of unmixing. Each half keeps the stack's plane lattice, and was shaken and relaxed by r²SCAN, with no search for reconstructions. The energies are single points with 24 k-points and 0.15 eV of smearing, extrapolated to none, each with a search for lower electronic states, which tries other magnetic orders in r²SCAN only. PBEsol and RPBE use r²SCAN's structures, scaled evenly to their own mean volume of the two leads."}, "checks_and_errors": {"resistance": "This method missed its lab check. On sharp joins of 27 pairs of elemental metals, the main method differed from the resistances measured in cold, mostly sputtered multilayers by a factor of 1.8 on average, with 16 too high, and several off by over threefold. A magnet counted by a quarter of the sum of its two spins' resistances. Without the 4 pairs that mix most in those samples the mean factor was 1.6. Where two pairs' measurements differ by over 75%, it ordered them rightly 83% of the time. Through a layer of h-BN it was many orders of magnitude under the one measurement, whose transferred sheet may not have been in clean contact. We found no usable measurement for a conducting liner, a residue or a compound's join. As a second code, SIESTA with TBtrans repeated 88 of our smaller junctions in PBEsol, on the same structures and by the same formula. Of those, 53 had a liner or residue, and 81 were drawn at random. It gave no result on 2 more. It hadn't finished 2 more. Our DFT code's whole resistance differed from SIESTA's by a median 1.9%, and by at most 17%.", "adhesion": "Works of adhesion missed our lab check, on 12 similar pairs, nearly all with Cu. Clean cells at 0 K differed from the measurements, most of which were made hot, by 99% of their size on average (10 too high).", "our_tests_of_these_stacks": "In 12 stacks, longer leads with refined k-points moved the resistance by under 4%, but by 9% through graphene. In eight, denser k-points moved the work by under 1%. The other samples show how much the arrangement matters.", "limits": "Each arrangement is one small periodic patch. A small repeat has no widely spaced misfit dislocations, and fixes the crystals' orientation and strain."}, "layers_in_r²SCAN": {"lower Cu": {"crystal": "fcc", "surface_cells": 13, "principal_strains_in_the_plane_percent": [1.4, 1.4], "strain_along_the_normal_percent": -1.0}, "upper Ru": {"crystal": "hcp", "surface_cells": 12, "principal_strains_in_the_plane_percent": [-1.3, -1.3], "strain_along_the_normal_percent": 0.7, "least_angle_between_its_closest_rows_and_those_of_the_crystal_below_deg": 16}, "atoms_added_to_the_lower_and_the_upper_lead's_perfect_face": [0, 0]}, "resistance": {"by_method": {"r²SCAN": {"specific_resistance_fOhm_m2": 0.808, "conductance_per_fOhm_m2": 0.6463, "perfect_crystal's_ballistic_conductance_per_fOhm_m2": {"lower Cu": 1.11, "upper Ru": 1.73}, "percent_of_channels_reflected": {"lower Cu": 41.8, "upper Ru": 62.6}, "percent_that_must_reflect_for_want_of_a_channel_at_the_same_wavevector_of_this_cell": {"lower Cu": 0.0, "upper Ru": 36.0}, "change_in_the_resistance_on_every_other_k_point_percent": -1.3}, "PBEsol": {"specific_resistance_fOhm_m2": 0.808, "conductance_per_fOhm_m2": 0.6454, "perfect_crystal's_ballistic_conductance_per_fOhm_m2": {"lower Cu": 1.11, "upper Ru": 1.72}, "percent_of_channels_reflected": {"lower Cu": 41.8, "upper Ru": 62.4}, "percent_that_must_reflect_for_want_of_a_channel_at_the_same_wavevector_of_this_cell": {"lower Cu": 0.0, "upper Ru": 35.0}, "change_in_the_resistance_on_every_other_k_point_percent": -0.3}, "LAK": {"specific_resistance_fOhm_m2": 0.813, "conductance_per_fOhm_m2": 0.6451, "perfect_crystal's_ballistic_conductance_per_fOhm_m2": {"lower Cu": 1.11, "upper Ru": 1.74}, "percent_of_channels_reflected": {"lower Cu": 42.0, "upper Ru": 62.8}, "percent_that_must_reflect_for_want_of_a_channel_at_the_same_wavevector_of_this_cell": {"lower Cu": 0.0, "upper Ru": 36.0}, "change_in_the_resistance_on_every_other_k_point_percent": -1.7}}, "range_across_methods_as_percent_of_their_mean": 0.6, "what_it_adds_to_a_via_of_10_by_10_nm_in_r²SCAN_ohm": 8.08, "specific_resistance_if_the_join_scattered_every_electron_at_random_from_r²SCAN's_leads_fOhm_m2": 0.739}, "adhesion": {"lower Cu | upper Ru": {"work_of_adhesion_J_m2": {"r²SCAN": 2.92, "PBEsol": 3.12, "RPBE": 2.17}, "work_functions_of_the_parted_faces_in_r²SCAN_eV": {"lower half": 4.78, "upper half": 5.01}}}, "other_samples": [{"r²SCAN_energy_over_the_given_form_J_m2": 0.069, "r²SCAN_specific_resistance_fOhm_m2": 0.963}, {"r²SCAN_energy_over_the_given_form_J_m2": 0.072, "r²SCAN_specific_resistance_fOhm_m2": 0.938, "spin": "Unlike the given form's, its transmission has moments of up to 0.4 μB."}], "bonds_and_charges_in_r²SCAN": {"lower Cu | upper Ru": {"pairs_of_the_two_materials": {"Cu-Ru": {"shortest_A": 2.47, "within_3.32_A": {"per_nm2": 91.9, "mean_A": 2.71}}}, "atoms_at_the_interface": {"lower Cu": {"Cu": {"atoms": 13, "mean_bader_charge_e": 0.03}}, "upper Ru": {"Ru": {"atoms": 12, "mean_bader_charge_e": -0.06}}}}, "the leads' deeper relaxed planes": {"lower Cu": {"Cu": {"atoms": 26, "mean_bader_charge_e": 0.01}}, "upper Ru": {"Ru": {"atoms": 24, "mean_bader_charge_e": 0.01}}}, "net_bader_charge_e_per_nm2": {"lower Cu": 0.7, "upper Ru": -0.7}}, "structure": {"about": "The relaxed slab. Its first 26 atoms and its next 24 are perfect crystal, which the lower and the upper lead continue.", "cell_A": [[9.2419, 0.0, 0.0], [-4.621, 8.0038, 0.0], [0.0, 0.0, 33.0]], "atoms_A": [["Cu", 4.976, 4.104, 8.544], ["Cu", 4.266, 6.567, 8.544], ["Cu", 8.176, 1.026, 8.544], ["Cu", -1.777, 3.489, 8.544], ["Cu", -2.488, 5.952, 8.544], ["Cu", 1.422, 0.41, 8.544], ["Cu", 0.711, 2.873, 8.544], ["Cu", 0.0, 5.336, 8.544], ["Cu", -0.711, 7.799, 8.544], ["Cu", 3.199, 2.257, 8.544], ["Cu", 2.488, 4.72, 8.544], ["Cu", 1.777, 7.183, 8.544], ["Cu", 5.687, 1.642, 8.544], ["Cu", 3.91, 5.131, 6.5], ["Cu", 3.199, 7.593, 6.5], ["Cu", 7.109, 2.052, 6.5], ["Cu", 6.398, 4.515, 6.5], ["Cu", -3.555, 6.978, 6.5], ["Cu", 0.355, 1.437, 6.5], ["Cu", -0.355, 3.899, 6.5], ["Cu", -1.066, 6.362, 6.5], ["Cu", 2.844, 0.821, 6.5], ["Cu", 2.133, 3.284, 6.5], ["Cu", 1.422, 5.746, 6.5], ["Cu", 5.332, 0.205, 6.5], ["Cu", 4.621, 2.668, 6.5], ["Ru", 4.792, 2.148, 23.371], ["Ru", 7.102, 0.814, 23.371], ["Ru", 4.792, 7.484, 23.371], ["Ru", -2.139, 6.15, 23.371], ["Ru", 0.171, 4.816, 23.371], ["Ru", 2.482, 3.482, 23.371], ["Ru", 2.482, 0.814, 23.371], ["Ru", 0.171, 7.484, 23.371], ["Ru", 2.482, 6.15, 23.371], ["Ru", 4.792, 4.816, 23.371], ["Ru", 7.102, 3.482, 23.371], ["Ru", 0.171, 2.148, 23.371], ["Ru", 6.332, 2.148, 25.518], ["Ru", 8.643, 0.814, 25.518], ["Ru", -2.91, 7.484, 25.518], ["Ru", -0.599, 6.15, 25.518], ["Ru", 1.711, 4.816, 25.518], ["Ru", 4.022, 3.482, 25.518], ["Ru", 4.022, 0.814, 25.518], ["Ru", 1.711, 7.484, 25.518], ["Ru", 4.022, 6.15, 25.518], ["Ru", 6.332, 4.816, 25.518], ["Ru", -0.599, 3.482, 25.518], ["Ru", 1.711, 2.148, 25.518], ["Cu", 8.144, 1.027, 14.642], ["Cu", 8.687, 0.777, 16.94], ["Cu", -2.523, 5.995, 14.718], ["Cu", 1.389, 0.489, 14.695], ["Cu", 0.667, 2.898, 14.716], ["Cu", 0.065, 5.268, 14.761], ["Cu", -0.751, 7.639, 14.715], ["Cu", -0.61, 6.196, 16.91], ["Cu", 2.574, 4.754, 14.655], ["Cu", 1.789, 7.11, 14.622], ["Cu", 1.704, 7.511, 16.952], ["Cu", 4.924, 4.249, 14.709], ["Cu", 4.311, 6.707, 14.607], ["Cu", 7.074, 2.053, 12.62], ["Cu", 6.39, 4.54, 12.644], ["Cu", -3.528, 7.007, 12.607], ["Cu", 0.348, 1.448, 12.625], ["Cu", -0.403, 3.877, 12.676], ["Cu", -1.061, 6.319, 12.647], ["Cu", 2.861, 0.802, 12.634], ["Cu", 2.122, 3.267, 12.645], ["Cu", 1.402, 5.698, 12.616], ["Cu", 5.319, 0.159, 12.608], ["Cu", 4.615, 2.723, 12.618], ["Cu", 3.906, 5.171, 12.598], ["Cu", 3.188, 7.604, 12.586], ["Cu", 6.04, 3.088, 10.579], ["Cu", 5.331, 5.542, 10.578], ["Cu", 0.0, 0.001, 10.575], ["Cu", -0.716, 2.458, 10.585], ["Cu", -1.424, 4.914, 10.587], ["Cu", -2.118, 7.38, 10.581], ["Cu", 1.782, 1.836, 10.587], ["Cu", 1.048, 4.288, 10.59], ["Cu", 0.349, 6.756, 10.577], ["Cu", 4.27, 1.237, 10.588], ["Cu", 3.541, 3.699, 10.58], ["Cu", 2.824, 6.154, 10.571], ["Cu", 6.743, 0.617, 10.569], ["Ru", 6.367, 2.14, 16.984], ["Ru", -1.919, 3.463, 14.871], ["Ru", -2.906, 7.441, 16.968], ["Ru", 3.235, 2.227, 14.776], ["Ru", 1.684, 4.818, 16.988], ["Ru", 3.976, 3.465, 16.996], ["Ru", 4.032, 0.875, 16.942], ["Ru", 5.589, 1.591, 14.746], ["Ru", 4.01, 6.094, 16.976], ["Ru", 6.323, 4.793, 16.957], ["Ru", -0.53, 3.5, 16.957], ["Ru", 1.764, 2.142, 16.954], ["Ru", 4.8, 2.147, 19.076], ["Ru", 7.114, 0.811, 19.114], ["Ru", 4.783, 7.482, 19.07], ["Ru", -2.132, 6.148, 19.093], ["Ru", 0.165, 4.837, 19.103], ["Ru", 2.472, 3.479, 19.072], ["Ru", 2.477, 0.796, 19.052], ["Ru", 0.176, 7.475, 19.129], ["Ru", 2.473, 6.162, 19.075], ["Ru", 4.802, 4.818, 19.078], ["Ru", 7.131, 3.497, 19.084], ["Ru", 0.158, 2.143, 19.109], ["Ru", 6.342, 2.15, 21.231], ["Ru", 8.648, 0.807, 21.232], ["Ru", -2.912, 7.481, 21.228], ["Ru", -0.601, 6.151, 21.233], ["Ru", 1.715, 4.817, 21.233], ["Ru", 4.025, 3.482, 21.218], ["Ru", 4.02, 0.816, 21.221], ["Ru", 1.715, 7.483, 21.232], ["Ru", 4.021, 6.147, 21.227], ["Ru", 6.335, 4.814, 21.235], ["Ru", -0.593, 3.483, 21.237], ["Ru", 1.716, 2.142, 21.216]]}, "run_times": ["r²SCAN relaxation of a bulk crystal, in our DFT code, 2 runs (1 to 2 atoms): 5 to 7 s each on 8 vCPUs (AMD EPYC).", "r²SCAN relaxation of the bulk crystals on their common plane lattice, in our DFT code (1 atoms): 20 s on 8 vCPUs (AMD EPYC).", "search for the stack's forms with the learned potentials PET-MAD-XS and PET-MAD, 2 runs (125 atoms): 391 to 568 s each on 16 vCPUs (AMD EPYC).", "r²SCAN relaxation of the stack, in our DFT code, 8 runs (123 to 125 atoms): 19 to 75 s each on one H200.", "r²SCAN single point of a strained bulk crystal, in our DFT code (1 atoms): 28 s on 8 vCPUs (AMD EPYC).", "r²SCAN single point, in our DFT code, 5 runs (60 to 125 atoms): 26 to 105 s each on one H200.", "r²SCAN relaxation of one of the parted halves, in our DFT code (65 atoms): 49 s on 16 vCPUs (AMD EPYC).", "PBEsol relaxation of a bulk crystal, in our DFT code, 2 runs (1 to 2 atoms): 5 to 10 s each on 8 vCPUs (AMD EPYC).", "PBEsol single point, in our DFT code (65 atoms): 238 s on 16 vCPUs (AMD EPYC).", "RPBE relaxation of a bulk crystal, in our DFT code, 2 runs (1 to 2 atoms): 5 to 7 s each on 8 vCPUs (AMD EPYC).", "RPBE single point, in our DFT code (65 atoms): 231 s on 16 vCPUs (AMD EPYC).", "r²SCAN relaxation of one of the parted halves, in our DFT code (60 atoms): 10 s on one H200.", "PBEsol single point, in our DFT code, 2 runs (60 to 125 atoms): 15 to 37 s each on one H200.", "RPBE single point, in our DFT code, 2 runs (60 to 125 atoms): 19 to 40 s each on one H200.", "r²SCAN transmission in our DFT code, 3 runs (262 atoms): 145 to 383 s each on one H200.", "PBEsol transmission in our DFT code (262 atoms): 127 s on one H200.", "LAK transmission in our DFT code (262 atoms): 172 s on one H200."]}